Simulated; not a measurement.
{"formula": "Mo2TeSe3", "space_group": "Pm", "property": "band gap", "method": {"name": "HSE06, without phonons or spin–orbit coupling, but for the values that name the coupling", "program": "dft", "known_error": "In our tests on 27 semiconductors to which it gave under 1 eV, HSE06 missed the measured gap by 0.2 eV on average."}, "notes": ["HSE06's band edges were sought on its k-mesh, at points where the ground state's bands lie at or near their edges, and where its own levels pointed to a narrower gap. So a place that symmetry doesn't fix is usually taken from those bands, and is only rough.", "The change that spin–orbit coupling makes to the gap is from HSE06 made self-consistent with it.", "In our tests on 16 gaps under 4 eV, HSE06 with the coupling was 0.2 eV narrower than measured on average, and it can be 1 eV narrower in an ionic crystal.", "Coordinates of k are in the reciprocal axes of the conventional cell."], "caution": "Some of these results are doubtful; see the notes after them.", "structure": {"cell": {"a": 6.098, "b": 3.322, "c": 6.684, "beta": 89.74}, "sites": [["Mo", "1a", 0, 0, 0], ["Mo", "1b", 0.3684, 0.5, 0.0253], ["Te", "1a", 0.6171, 0, 0.768], ["Se", "1a", 0.2681, 0, 0.2884], ["Se", "1b", 0.1038, 0.5, 0.7382], ["Se", "1b", 0.7592, 0.5, 0.2085]], "relaxed_in": "r²SCAN+rVV10", "starting_structure": "a calculated one from the Open Quantum Materials Database"}, "values": {"band_gap_eV": 0.1, "gap_type": "indirect", "valence_top_at": "near k = (0, 0.14, 0)", "conduction_bottom_at": "near k = (0, 0.19, 0.5)", "least_direct_gap_eV": 0.37, "least_direct_gap_at": "near k = (0, 0.14, 0)", "band_gap_with_spin_orbit_eV": 0.0}, "measured": ["Measured on TeMo2Se3 (alloy, P63/mmc): optical gap 1.42 eV (1 layer, photoluminescence peak)."], "ground_state": {"method": "r²SCAN+rVV10", "program": "dft", "energy_above_hull_meV_per_atom": 73, "band_gap_eV": 0.0, "band_gap_with_spin_orbit_eV": 0.0, "magnetic_order": "none"}, "notes_on_the_results": {"notes": ["With the coupling, any gap is under 0.05 eV.", "The remaining notes are on the crystal's structure and ground state.", "Another structure of this formula, one from the Materials Project in space group P3m1, lies 52 meV per atom below the crystal.", "The ground state's bands, in r²SCAN+rVV10, touch or overlap only slightly, and that functional can close a real gap."]}, "run_times": {"this_property": ["HSE06 single point with band energies, 3 runs (6 atoms, 96 k-points): from 21 s (bands at 7 k-points) to 23 s (bands at 6 k-points) on 16 vCPUs (AMD EPYC), summing to 66 s.", "HSE06 single point (6 atoms, 96 k-points): 17 s on 16 vCPUs (AMD EPYC).", "HSE06+SOC single point with band energies (6 atoms, 96 k-points, bands at 3 k-points): 2.6 min on 16 vCPUs (AMD EPYC).", "Together these used 63 vCPU-minutes."]}}